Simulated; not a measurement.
{"material": "amorphous Al₅₆Si₃₀La₁₄ oxide", "family": "amorphous high-κ oxides", "design": {"base": "Al", "second": "Si", "second_percent": 30, "third": "La", "third_percent": 14, "fourth": null, "fourth_percent": 0, "nitrogen": 0}, "nominal_atomic_percent": {"Al": 21.13, "La": 5.28, "O": 62.26, "Si": 11.32}, "method": "The learned potential PET-MAD-S 1.6 cooled 6 melts of about 98 atoms (starting temperature 3600 to 4200 K) at 79 to 92 K/ps, with its pressure corrected to DFT's, to 45% of their starting temperature, and then to 300 K in a few ps. r²SCAN+rVV10 then relaxed each glass's atoms and volume at 0 K. Springs kept the hot anions from pairing. So fast a quench leaves more disorder than a real glass has, and the composition may really crystallise or unmix. VASP then calculated the cells in r²SCAN+rVV10 at one k-point, without spin. A cell counts as relaxed if no force is over 0.15 eV/Å. A learned potential proposes how the ions follow a strain or a field, and directions in which it slides are pinned. That can leave one cell's modulus a fifth too high. The moduli are Voigt's averages, an upper bound. Neighbours are counted within 1.32 times the cation's usual distance to its three nearest anions, and their means are over the cations. The mean bond length averages each kind of bond's median. The formation energy is from the elements' crystals and molecules, whose runs had their own cutoff and k-meshes, with no correction. ε∞ and the Born charges are plain r²SCAN's. The spectrum is VASP's r²SCAN+U, with a U of 3 eV on La's 4f shell, in Dudarev's form. It is of independent electrons on a 2×2×2 mesh, with the empty bands raised by HSE06's shift from r²SCAN+U's levels. Tauc's line is fitted where α is 30,000 to 200,000 per cm, and no gap is given where it ends well below the cells' lowest transitions. The index is at 633 nm, from ε∞ in a finite field, with that spectrum's dispersion.", "check_against_measurements": {"summary": "Against measurements on dense films and bulk glasses of oxides and oxynitrides, this method's mean error, and its root-mean-square error in a change, were: density 1% low and 5% (45 cases); Young's modulus 18% low and 21% (29 cases); index 1% high and 3% (34 cases); dielectric constant κ 3% low and 37% (76 cases); Tauc gap 13% low and 23% (31 cases, and 1 with no value). Over amorphous materials of all sorts, they were 1% high and 2% for 50 bond lengths, and 1% high and 13% for 53 coordination numbers. No formation energy or thermal conductivity was compared. Those cases had no U on La, so the Tauc gap and the index with it haven't been compared with measurements.", "properties": {"density": {"bar": "met", "least_change_taken_as_resolved": "12%"}, "Young's modulus": {"bar": "missed, with an error in a change of 21% (23% among films), against a bar of 11% and 64% for predicting no change", "least_change_taken_as_resolved": "26%"}, "refractive index": {"bar": "missed, with an error in a change of 4.1% among films, against a bar of 3.5% and 19% for predicting no change", "least_change_taken_as_resolved": "7%"}, "dielectric constant κ": {"bar": "missed, with an error in a change of 37% (45% among films), against a bar of 15% and 90% for predicting no change", "least_change_taken_as_resolved": "57%"}, "Tauc gap": {"bar": "missed, with an error in a change of 23%, against a bar of 9% and 39% for predicting no change", "least_change_taken_as_resolved": "26%"}, "mean bond length": {"bar": "missed, with an error in a change of 2.7% among films, against a bar of 2% and 22% for predicting no change", "least_change_taken_as_resolved": "4%"}, "mean coordination number": {"bar": "missed, with an error in a change of 13% (15% among films), against a bar of 10% and 69% for predicting no change", "least_change_taken_as_resolved": "17%"}}}, "density_g_per_cm3": {"mean": 3.518, "standard_error": 0.057, "cells": 6}, "youngs_modulus_gpa": {"mean": 102.461, "standard_error": 4.788, "cells": 6}, "refractive_index": {"mean": 1.686, "standard_error": 0.014, "cells": 4}, "static_dielectric_constant": {"mean": 9.353, "standard_error": 0.272, "cells": 4}, "tauc_gap_ev": {"mean": 6.271, "standard_error": 0.012, "cells": 4}, "mean_coordination": {"mean": 4.717, "standard_error": 0.062, "cells": 6}, "mean_bond_length_angstrom": {"mean": 1.923, "standard_error": 0.014, "cells": 6}, "formation_energy_ev_per_atom": {"mean": -3.216, "standard_error": 0.008, "cells": 6}, "reuss_lower_bound_on_youngs_modulus_gpa": 91.504, "neighbours": {"Al": {"O": {"number": 4.4, "median_distance_angstrom": 1.794}}, "La": {"O": {"number": 7.452, "median_distance_angstrom": 2.577}}, "O": {"Al": {"number": 1.495, "median_distance_angstrom": 1.794}, "La": {"number": 0.628, "median_distance_angstrom": 2.577}, "Si": {"number": 0.736, "median_distance_angstrom": 1.626}}, "Si": {"O": {"number": 4.045, "median_distance_angstrom": 1.626}}}, "spectrum": {"note": "Near and below the gap it includes the defect states that so fast a quench leaves.", "photon_energy_ev": [5.3, 5.8, 6.3, 6.8, 7.3, 7.8, 8.3, 8.8, 9.3], "epsilon_2": [0.0, 0.004, 0.044, 0.149, 0.427, 0.865, 1.424, 1.843, 2.127]}, "notes_on_the_results": {"remarks": ["HSE06's highest filled and lowest empty levels at Γ, which may be a defect's, lie 5.44, 5.44, 5.47, 5.88 eV apart in the cells. It puts the six levels on each side of the gap 1.20 eV further apart, on average, than r²SCAN+U does.", "Tauc's line is fitted to the cells' mean r²SCAN+U spectrum of independent electrons, raised by that much, where α is 30,000 to 200,000 cm⁻¹. α first reaches 10,000 cm⁻¹ at 6.45 eV and 100,000 cm⁻¹ at 7.45 eV.", "The cells' own indices are 1.698, 1.675, 1.652, 1.719, and those cells' mean density is 3.502 g/cm³."]}, "run_times": ["melt and quench on the learned potential PET-MAD-S 1.6, 6 runs (98 to 101 atoms): 3,448 to 4,534 s each on 4 vCPUs (AMD EPYC, Intel Xeon).", "r²SCAN+rVV10 relaxation in VASP, 6 runs (98 to 101 atoms): 207 to 1,031 s each on 16 vCPUs (AMD EPYC, Intel Xeon).", "r²SCAN response to a field in VASP, 4 runs (98 to 101 atoms): 802 to 1,824 s each on 16 vCPUs (AMD EPYC, Intel Xeon).", "r²SCAN+rVV10 force constants in VASP, 4 runs (98 to 101 atoms): 414 to 833 s each on 16 vCPUs (AMD EPYC, Intel Xeon).", "r²SCAN+rVV10 elastic constants in VASP, 6 runs (98 to 101 atoms): 696 to 1,156 s each on 16 vCPUs (AMD EPYC, Intel Xeon).", "HSE06 levels in VASP, 4 runs (98 to 101 atoms): 140 to 191 s each on 16 vCPUs (AMD EPYC, Intel Xeon).", "r²SCAN+U levels in VASP, 4 runs (98 to 101 atoms): 108 to 219 s each on 4 vCPUs (AMD EPYC, Intel Xeon).", "r²SCAN+U optical spectrum in VASP, 4 runs (98 to 101 atoms): 531 to 874 s each on 16 vCPUs (Intel Xeon)."]}